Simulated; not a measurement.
{"formula": "Rb2Ga2Se3", "space_group": "C2/m", "property": "effective masses", "method": {"name": "r²SCAN+rVV10 without spin–orbit coupling or phonons, as the bare bands' conductivity masses, averaged over each edge's carriers at 300 K", "program": "The DFT code and BoltzTraP2 26.3.1", "known_error": "In our tests against HSE06 with spin–orbit coupling, r²SCAN's mean masses were 8% off for the electrons of 12 semiconductors and 13% off for the holes of nine, which were mostly too light."}, "notes": ["A carrier's mass is the harmonic mean over directions.", "The distance to the next band is the least at one k-point, among the states within 0.1 eV of the edge.", "Coordinates of k are in the reciprocal axes of the conventional cell.", "The remaining notes are on the crystal's structure and ground state.", "The gap in r²SCAN+rVV10 is typically 20 to 30% too narrow, by our tests."], "structure": {"cell": {"a": 7.174, "b": 12.398, "c": 9.566, "beta": 104.29}, "sites": [["Rb", "2a", 0, 0, 0], ["Rb", "2d", 0, 0.5, 0.5], ["Rb", "4g", 0, 0.3497, 0], ["Ga", "8j", 0.0428, 0.1689, 0.6315], ["Se", "4i", 0.2104, 0, 0.7314], ["Se", "8j", 0.2347, 0.1837, 0.2573]], "relaxed_in": "r²SCAN+rVV10", "starting_structure": "a calculated one, made by putting other elements into a structure from the Materials Project or the Crystallography Open Database and relaxing it with the learned potential PET-OMat"}, "values": {"electron_mass_mₑ": 0.3, "electron_masses_by_direction_mₑ": {"at 22° from [10−1]": 0.27, "along b": 0.29, "at 5° from [101]": 0.35}, "electron_density_of_states_mass_mₑ": 0.29, "effective_density_of_conduction_states_at_300_K_per_cm3": 3.9e+18, "conduction_bottom_at": "zone-boundary point k = (0, 0, 0.5)", "distance_to_the_next_conduction_band_eV": 1.35, "hole_mass_mₑ": 0.72, "hole_masses_by_direction_mₑ": {"normal to the ab plane": 0.31, "along b": 2.0, "along a": 2.1}, "hole_density_of_states_mass_mₑ": 1.1, "effective_density_of_valence_states_at_300_K_per_cm3": 2.8e+19, "valence_top_at": "zone-boundary point k = (0, 0, 0.5)", "distance_to_the_next_valence_band_eV": 0.84}, "ground_state": {"method": "r²SCAN+rVV10", "program": "dft", "energy_above_hull_meV_per_atom": 11, "magnetic_order": "none"}, "run_times": {"this_property": ["r²SCAN+rVV10 single point with band energies, 6 runs (14 atoms, 24 k-points): from 13 s (bands at 249 k-points) to 76 s (bands at 320 k-points) on 16 vCPUs, summing to 3.2 min.", "BoltzTraP2, band interpolation and Boltzmann transport (14 atoms, 2 bands, 762 irreducible k-points): 21 s on 4 vCPUs (Intel Xeon).", "Together these used 52 vCPU-minutes."]}}